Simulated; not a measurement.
{"material": "amorphous Ta₇₄Ti₂₆ oxide", "nominal_atomic_percent": {"O": 70.33, "Ta": 21.96, "Ti": 7.72}, "how_its_cells_were_made": "The learned potential PET-MAD-S 1.6 cooled 6 melts of about 100 atoms (starting temperature 4000 to 4400 K) at 88 to 96 K/ps, with its pressure corrected to DFT's, to 45% of their starting temperature, and then to 300 K in a few ps. VASP, in r²SCAN+rVV10 without spin, then relaxed each glass's atoms and volume at 0 K. Springs kept the hot anions from pairing. So fast a quench leaves more disorder than a real glass has, and the composition may really crystallise or unmix.", "cell": "Number 6 of 6. One cell's values scatter about the glass's.", "atoms_in_the_cell": {"O": 71, "Ta": 22, "Ti": 8}, "structure": {"method": "A learned potential's quench, last relaxed in r²SCAN+rVV10 by our DFT code.", "cubic_cell_side_angstrom": 10.988, "positions_angstrom": {"O": [[7.49, 8.55, 8.43], [1.75, 10.02, 7.71], [3.12, 10.25, 1.6], [0.98, 0.93, 6.25], [0.52, 9.54, 0.87], [9.26, 6.29, 8.07], [8.84, 4.33, 10.77], [10.46, 0.08, 8.1], [0.4, 7.95, 8.6], [4.71, 1.39, 10.28], [9.5, 9.37, 10.0], [1.26, 5.87, 4.35], [4.55, 4.57, 6.34], [3.96, 6.71, 5.21], [8.65, 4.63, 4.69], [5.33, 9.16, 1.02], [8.17, 10.21, 4.75], [9.27, 9.95, 2.08], [1.61, 0.47, 10.24], [6.41, 4.66, 9.78], [0.45, 2.5, 8.49], [9.15, 1.77, 9.84], [4.62, 1.63, 6.09], [7.3, 10.88, 10.45], [10.92, 7.04, 0.16], [6.18, 2.68, 7.63], [4.6, 9.15, 3.84], [6.33, 7.92, 5.86], [5.14, 9.78, 9.28], [2.83, 6.82, 9.35], [8.21, 1.24, 2.88], [5.49, 7.02, 10.64], [3.8, 8.5, 7.4], [7.76, 0.61, 7.63], [8.14, 7.8, 0.64], [7.4, 3.38, 2.31], [5.36, 6.65, 7.92], [10.04, 1.75, 4.53], [6.76, 5.68, 1.55], [4.05, 3.93, 8.94], [6.97, 8.36, 3.12], [4.74, 6.92, 2.3], [10.02, 6.74, 5.5], [5.99, 0.34, 4.34], [2.62, 2.54, 0.92], [2.09, 6.1, 6.87], [5.1, 2.94, 3.44], [7.28, 5.2, 6.75], [3.07, 1.69, 8.21], [3.47, 5.06, 0.03], [10.91, 9.98, 4.56], [7.38, 2.32, 5.09], [6.16, 5.41, 4.16], [0.62, 4.97, 9.7], [2.4, 3.43, 6.14], [1.32, 4.91, 1.44], [5.72, 0.75, 1.6], [3.47, 4.86, 3.5], [9.62, 9.05, 6.87], [10.16, 3.64, 2.56], [8.98, 3.77, 8.04], [5.91, 10.21, 6.52], [1.13, 8.36, 6.0], [2.53, 7.52, 0.95], [0.6, 1.07, 2.14], [2.0, 8.32, 3.46], [5.33, 3.59, 0.92], [0.06, 2.81, 0.23], [1.43, 2.94, 3.81], [10.79, 4.03, 6.12], [10.36, 7.6, 2.73]], "Ta": [[0.43, 7.49, 4.29], [1.44, 0.88, 8.46], [3.47, 8.51, 2.36], [10.38, 3.57, 9.68], [0.24, 10.07, 6.46], [5.7, 8.79, 7.76], [0.91, 3.06, 1.95], [5.61, 6.11, 5.83], [9.45, 8.1, 8.46], [8.78, 0.18, 9.14], [5.12, 4.69, 2.77], [9.94, 8.44, 1.01], [9.36, 5.22, 6.35], [5.55, 10.76, 10.91], [6.44, 7.63, 1.47], [8.8, 3.06, 3.69], [3.95, 3.07, 10.74], [1.62, 6.12, 0.06], [6.45, 1.17, 6.22], [2.1, 7.75, 7.7], [9.42, 10.92, 3.65], [4.61, 5.91, 9.55]], "Ti": [[3.98, 2.94, 7.14], [2.79, 5.24, 5.31], [6.24, 9.37, 4.53], [0.8, 2.62, 5.45], [1.52, 10.97, 1.03], [6.28, 1.59, 3.03], [7.21, 4.05, 8.19], [7.28, 4.25, 0.59]]}}, "density": {"method": "The volume that VASP's r²SCAN+rVV10 gave after the learned potential's quench.", "known_error": "It was 4% from the measured density (root mean square) in 45 oxide glasses and dense films.", "g_per_cm3": 6.88}, "thermal_conductivity": {"method": "Calculated by the harmonic theory of Allen and Feldman, in r²SCAN+rVV10 without spin, by our plane-wave PAW DFT code. That relaxed the cell's atoms again at its volume, to 0.003 eV/Å, and found its force constants by perturbation theory, at 500 eV and Γ. They were interpolated to 4×4×4 wavevectors, with the long-ranged forces of the Born charges. A mode's diffusivity sums its couplings to the others by the heat flux, and we gave that sum's delta function a Gaussian's standard deviation of 1.1 meV, which is four spacings of the lower half of the modes. The modes have Bose–Einstein statistics, and the structure is frozen at every temperature. Anharmonicity, the long free paths of sound waves, any electrons' heat and a film's interfaces are left out.", "known_error": "It usually reads low, and it failed its check on films. For about 55 bulk oxide glasses at room temperature, it gave a median 0.8 of the measured value, and 0.65 to 1.1 for eight in ten. About a quarter of those were measured as diffusivities, which we multiplied by our own heat capacities. For 19 oxide and nitride films the median was 0.8 too, but that range was 0.5 to 1.6, and it predicted the changes between one laboratory's films no better than assuming none. In–Zn and In–Ga–Zn oxides read 0.45 to 0.75, and no oxide of Hf or Zr could be checked. Other temperatures are nearly unchecked, and the cold values can be much lower still, as Si₃N₄'s was at 100 K.", "at_300_k_w_per_m_k": 0.807, "along_x_y_and_z_at_300_k_w_per_m_k": [0.792, 0.819, 0.81], "by_temperature_w_per_m_k": {"100 K": 0.402, "150 K": 0.554, "200 K": 0.664, "250 K": 0.746, "300 K": 0.807, "400 K": 0.888, "500 K": 0.936, "600 K": 0.966}}, "dielectric_response": {"method": "Perturbation theory in r²SCAN+rVV10 by our DFT code, on a shifted 2×2×2 mesh, with the ions' part from the harmonic modes at Γ. One soft mode can dominate that part in a cell.", "known_error": "These weren't themselves checked against measurements. In 356 oxide cells both constants were a median 2% above those of a method in VASP, whose static constant erred by about 25% against measured oxides. That one was 1.6 to 1.8 times too high for five of nine films with much La or Zr, and only 0.4 to 0.6 of the four highest measured constants, those of Nb₂O₅, SrTa₂O₆, LaLuO₃ and a bismuth borate.", "electronic_dielectric_constant": 4.72, "static_dielectric_constant": 26.4, "mean_born_charges_e": {"O": -2.64, "Ta": 6.63, "Ti": 5.22}}, "run_times": ["r²SCAN+rVV10 relaxation, perturbation theory with a field and Allen–Feldman sums in our DFT code (101 atoms): 654 s on 16 vCPUs (AMD EPYC)."]}